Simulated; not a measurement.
{"formula": "Ag3ZrCl7", "space_group": "Cm", "property": "effective masses", "method": {"name": "r²SCAN+rVV10 without spin–orbit coupling or phonons, as the bare bands' conductivity masses, averaged over each edge's carriers at 300 K", "program": "The DFT code and BoltzTraP2 26.3.1", "known_error": "We have no test on bands as narrow as its holes', whose masses depend strongly on the functional, and whose real carriers often hop as small polarons, while in our tests the electrons' masses of 12 semiconductors were 8% off HSE06's."}, "notes": ["A carrier's mass is the harmonic mean over directions.", "The distance to the next band is the least at one k-point, among the states within 0.1 eV of the edge.", "Coordinates of k are in the reciprocal axes of the conventional cell.", "The remaining notes are on the crystal's structure and ground state.", "r²SCAN+rVV10 puts Cu's and Ag's filled d levels too high, so such a compound's gap is typically 1 to 2 eV too narrow, and can close."], "caution": "The crystal's structure or ground state is in some doubt; see the notes after the results.", "values": {"electron_mass_mₑ": 2.2, "electron_masses_by_direction_mₑ": {"along b": 1.2, "at 6° from the normal to the ab plane": 2.7, "at 6° from a": 4.7}, "electron_density_of_states_mass_mₑ": 3.2, "effective_density_of_conduction_states_at_300_K_per_cm3": 1.5e+20, "conduction_bottom_at": "Γ", "distance_to_the_next_conduction_band_eV": 0.14, "hole_mass_mₑ": 3.7, "hole_masses_by_direction_mₑ": {"along c": 2.4, "along b": 2.9, "normal to the bc plane": 21}, "hole_density_of_states_mass_mₑ": 5.8, "effective_density_of_valence_states_at_300_K_per_cm3": 3.5e+20, "valence_top_at": "near k = (0.48, 0, −0.07)", "distance_to_the_next_valence_band_eV": 0.37}, "structure": {"cell": {"a": 13.196, "b": 7.222, "c": 7.892, "beta": 131.2}, "sites": [["Ag", "2a", 0, 0, 0], ["Ag", "4b", 0.0753, 0.2011, 0.6285], ["Zr", "2a", 0.6637, 0, 0.3327], ["Cl", "2a", 0.1713, 0, 0.9596], ["Cl", "2a", 0.7298, 0, 0.7267], ["Cl", "2a", 0.5845, 0, 0.963], ["Cl", "4b", 0.325, 0.2514, 0.4797], ["Cl", "4b", 0.4896, 0.24, 1.2297]], "relaxed_in": "r²SCAN+rVV10", "starting_structure": "a calculated one from the Alexandria database"}, "ground_state": {"method": "r²SCAN+rVV10", "program": "dft", "energy_above_hull_meV_per_atom": 49, "magnetic_order": "none"}, "notes_on_the_results": {"notes": ["The remaining notes are on the crystal's structure and ground state.", "The crystal's relaxation moved far from the starting structure."]}, "run_times": {"this_property": ["r²SCAN+rVV10 single point with band energies, 5 runs (11 atoms, 36 k-points): from 13 s (bands at 57 k-points) to 62 s (bands at 276 k-points) on 16 vCPUs, summing to 2.7 min.", "r²SCAN+rVV10 single point with band energies (11 atoms, 36 k-points, bands at 1 k-point): 16 s on 4 vCPUs (Intel Xeon).", "BoltzTraP2, band interpolation and Boltzmann transport (11 atoms, 6 bands, 563 irreducible k-points): 6 s on 4 vCPUs (AMD EPYC).", "Together these used 45 vCPU-minutes."]}}